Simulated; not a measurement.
{"formula": "CsBi3Se5", "space_group": "Pnma", "property": "electric field gradients and quadrupole couplings", "method": {"name": "r²SCAN+rVV10", "program": "dft", "known_error": "In our tests on 74 crystals, 83 quadrupole couplings of various elements lay typically 10% from the measured ones, and within 25% four times in five, though small ones can be far off."}, "notes": ["The gradients are for atoms at rest. Vzz is the tensor's principal value of largest size. A coupling is the size of eQVzz/h, for the isotope's tabulated quadrupole moment Q (Stone, IAEA, INDC(NDS)-0833, 2021, and for Bi arXiv:2503.19488). A site's number counts its element's sites in the structure's order. The gradients are calculated with harder PAW data than usual, which can change the gradients at elements other than Bi by about a tenth.", "Spin–orbit coupling is left out, which can move the gradients at and beside Bi. In our tests it moved some heavy elements' by next to nothing, and Bi's in Bi₂Se₃ by over half.", "The remaining notes are on the crystal's structure and ground state.", "Without spin–orbit coupling, the gap in r²SCAN+rVV10 of a compound of Pb, Bi or Po can be far wider than the real one, as it is in PbTe and Bi₂Te₃.", "With spin–orbit coupling a gap in r²SCAN+rVV10 is usually too narrow, so it needn't be nearer the real one than the gap without."], "caution": "Some of these results are doubtful; see the notes after them.", "structure": {"cell": {"a": 22.584, "b": 4.148, "c": 12.421}, "sites": [["Cs", "4c", 0.2124, 0.25, 0.0108], ["Bi", "4c", 0.0252, 0.25, 0.1369], ["Bi", "4c", 0.1237, 0.25, 0.6968], ["Bi", "4c", 0.4254, 0.25, 0.9078], ["Se", "4c", 0.0623, 0.25, 0.9151], ["Se", "4c", 0.1558, 0.25, 0.4733], ["Se", "4c", 0.3004, 0.25, 0.2541], ["Se", "4c", 0.387, 0.25, 0.695], ["Se", "4c", 0.4805, 0.25, 0.1392]], "relaxed_in": "r²SCAN+rVV10", "starting_structure": "a measured one from the Crystallography Open Database"}, "values": {"sites": {"Cs": {"Vzz_1e21_V_per_m2": 9.47, "asymmetry": 0.52, "isotope": "133Cs", "quadrupole_coupling_size_MHz": 0.786, "highest_NQR_line_MHz": 0.164}, "Bi1": {"Vzz_1e21_V_per_m2": 3.48, "asymmetry": 0.25, "Vzz_axis": "at 21° to its shortest bond (to Se)", "isotope": "209Bi", "quadrupole_coupling_size_MHz": 35.5, "highest_NQR_line_MHz": 5.89}, "Bi2": {"Vzz_1e21_V_per_m2": 12.8, "asymmetry": 0.19, "Vzz_axis": "towards a neighbouring Se", "isotope": "209Bi", "quadrupole_coupling_size_MHz": 131, "highest_NQR_line_MHz": 21.7}, "Bi3": {"Vzz_1e21_V_per_m2": -10.5, "asymmetry": 0.23, "Vzz_axis": "towards a neighbouring Se", "isotope": "209Bi", "quadrupole_coupling_size_MHz": 107, "highest_NQR_line_MHz": 17.8}, "Se1": {"Vzz_1e21_V_per_m2": 10.9, "asymmetry": 0.05}, "Se2": {"Vzz_1e21_V_per_m2": -5.25, "asymmetry": 0.91}, "Se3": {"Vzz_1e21_V_per_m2": -28.0, "asymmetry": 0.36}, "Se4": {"Vzz_1e21_V_per_m2": 10.1, "asymmetry": 0.13}, "Se5": {"Vzz_1e21_V_per_m2": 7.07, "asymmetry": 0.69}}}, "ground_state": {"method": "r²SCAN+rVV10", "program": "dft", "energy_above_hull_meV_per_atom": 0, "magnetic_order": "none"}, "notes_on_the_results": {"notes": ["By Löwdin's projections, Bi1's p orbital along the axis of Vzz holds 0.75 electrons, and the two across it 0.77 each on average; Bi2's p orbital along the axis of Vzz holds 0.76 electrons, and the two across it 0.79 each on average; Bi3's p orbital along the axis of Vzz holds 0.78 electrons, and the two across it 0.76 each on average. These counts move charge from anions to cations, so they compare only between sites with like neighbours, and to about 0.03 electron. In our tests an imbalance of under 0.2 electron followed the gradient poorly.", "Where the asymmetry is near 1, Vzz's sign and axis say little.", "The remaining notes are on the crystal's structure and ground state.", "The ground state's band edges weren't searched for again with spin–orbit coupling, so its gap with that may be too wide."]}, "run_times": {"this_property": ["r²SCAN+rVV10 single point with electric field gradients (36 atoms, 42 k-points, 800 eV cutoff): 8.8 min on 16 vCPUs (Intel Xeon).", "r²SCAN+rVV10 single point (36 atoms, 42 k-points): 96 s on 16 vCPUs (Intel Xeon).", "Together these used 2.8 vCPU-hours."]}}